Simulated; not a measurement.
{"formula": "Cu3Sn", "space_group": "P6_3/mmc", "property": "Seebeck coefficient against doping and temperature", "of": {"carriers": "electrons"}, "method": {"name": "Boltzmann equation at a constant relaxation time, on HSE06's bands with spin–orbit coupling, as our own script fitted them to its levels and r²SCAN's", "program": "The DFT code and BoltzTraP2 26.3.1", "known_error": "In our tests on five undoped semimetals at 300 K, it had the wrong sign in two, and missed the measured coefficients by 8 to 79 μV/K, while it gave another, Fe₂VAl, a false gap of about 1 eV. In later tests with the DFT code on ScAs and WSi₂, whose bands overlap by over 1 eV, it had the right signs, and missed their small coefficients by up to 7 μV/K. Our only test on a doped crystal whose bands overlap by over 0.1 eV in r²SCAN was Cu₃SbSe₄, which is really a semiconductor, and there it missed measured coefficients by up to 370 μV/K."}, "notes": ["Each mass is that of one parabolic band with as many electrons and the same conductivity or Seebeck coefficient. Those are of the electrons alone, and count the undoped crystal's own among them.", "The values without an axis are for grains of all orientations side by side.", "While one sign of carrier conducts, the coefficient depends on how the relaxation time changes with energy, and not on its length. The second set of values has scattering in proportion to the density of states, which in doped crystals missed measurements by more, nearly always falling short, and sometimes had the wrong sign. Among undoped semimetals it had the measured sign in CoSi, NbP, NbAs, TaAs and ScAs, but on r²SCAN's bands not in Fe₂VAl.", "Doping only moves the Fermi level in the static crystal's bands, which is crude at 10²¹ per cm³. Phonon drag and polarons are left out, and whether the crystal can be so doped or so heated isn't calculated.", "The remaining notes are on the crystal's structure and ground state.", "r²SCAN puts grey tin, the reference for Sn, about 0.1 eV per atom too far below white tin, the metal (against the real difference in Mehl et al., arXiv:2010.07168). So a metal's formation energy can be about 0.1 eV too high for each Sn atom, as our fit to measured intermetallics also finds, with a wide scatter. That changes its energy above the hull only where elemental Sn is a competing phase."], "caution": "Some of these results are doubtful; see the notes after them.", "values": {"seebeck_coefficient_microvolt_per_K": null}, "structure": {"cell": {"a": 5.512, "c": 4.27}, "sites": [["Cu", "6h", 0.8446, 0.6892, 0.25], ["Sn", "2c", "1/3", "2/3", 0.25]], "relaxed_in": "r²SCAN", "starting_structure": "a calculated one from the Materials Project"}, "ground_state": {"method": "r²SCAN", "program": "dft", "energy_above_hull_meV_per_atom": 26, "magnetic_order": "none"}, "notes_on_the_results": {"notes": ["The interpolation misses further points by about 16 meV, which is more than our check allows. So the figures are only a guide, and aren't counted as this crystal's values.", "The bands are r²SCAN's, corrected by a fit to HSE06's own levels at 51 k-points. Near the edges the fit misses a point that is left out of it by about 19 meV, on average.", "The bands have an overlap of 3.60 eV, against an overlap of 3.18 eV in r²SCAN with spin–orbit coupling. A narrow gap or an overlap can change much with the method, and these results with it. HSE06 was made self-consistent on a thin k-mesh, which can widen a narrow gap by about 0.05 eV.", "Within 0.3 eV of their bottom, the conduction bands have minima at A (one valley) and at a point near k = (0.23, 0, 0.5) (6 valleys, 0.10 eV higher). Here k is in the reciprocal axes of the conventional cell. Near the valence band's top the fit misses one of HSE06's own levels by 33 meV. Valleys with a barrier of under 15 meV between them count as one.", "BoltzTraP2 interpolated the bands from 740 k-points that symmetry leaves distinct, and misses further points in and around the overlap by about 16 meV.", "If the real crystal has a gap, even HSE06 may leave it too narrow or closed, since the structure was relaxed without one, which can move the bonds that set it.", "The undoped crystal's own electrons and holes change the coefficient by 10 μV/K or more up to 10²¹ per cm³ at 300 K, up to 10²¹ at 600 K and up to 10²¹ at 900 K, and the second set's often at heavier doping and lower temperature too. Those values, of which some even have their sign reversed, hang on the overlap, and on giving electrons and holes the same relaxation time.", "The undoped values hang on the overlap, and the coefficient above all on the assumption that electrons and holes have the same relaxation time.", "No doping that was calculated gives the coefficient the carriers' own sign, so they have no power factor."]}, "run_times": {"this_property": ["r²SCAN+SOC single point with band energies, 13 runs (8 atoms, 640 k-points): from 11 s (bands at 9 k-points) to 24 s (bands at 85 k-points) on 16 vCPUs (AMD EPYC), summing to 4.4 min.", "Gaussian-process model of a hybrid's correction to the bands, 4 runs: 1 to 2 s each on 4 vCPUs (AMD EPYC), summing to 5 s.", "HSE06+SOC single point with band energies, 3 runs (8 atoms, 36 k-points, light settings): from 4.7 min (bands at 12 k-points) to 7.9 min (bands at 18 k-points) on 16 vCPUs (AMD EPYC), summing to 18 min.", "BoltzTraP2, band interpolation and Boltzmann transport (8 atoms, 25 bands, 740 irreducible k-points): 63 s on 4 vCPUs (AMD EPYC).", "BoltzTraP2, band interpolation and search for valleys (8 atoms, 25 bands, 740 irreducible k-points): 36 s on 4 vCPUs (AMD EPYC).", "Together these used 6.1 vCPU-hours."]}}